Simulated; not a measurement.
{"formula": "Cs3NpPu2Se6", "space_group": "C2/m", "property": "band gap", "method": {"name": "HSE06, without phonons or spin–orbit coupling", "program": "dft", "known_error": "We have no test on such magnets, and in our tests on four magnetic dioxides of actinides HSE06 missed the measured gap by 0.3 eV on average."}, "notes": ["The least direct gap is taken within one spin.", "Spin–orbit coupling, which is left out, splits a partly filled f shell, and may change this gap markedly.", "Coordinates of k are in the reciprocal axes of the conventional cell.", "The remaining notes are on the crystal's structure and ground state.", "A partly filled 5f shell has several states in r²SCAN, and a calculation can end in one that is up to 0.1 eV per atom above the lowest, with another gap and another ranking of the magnetic orders.", "The ground state's moments on neptunium and plutonium are the spins alone, without the orbital moments that spin–orbit coupling brings. The real moments on neptunium and plutonium, and their order, may be quite different, or they may vanish.", "r²SCAN puts the filled 5f levels of neptunium and plutonium too high and the empty ones too low, so the real gap may be much wider than r²SCAN's.", "r²SCAN+rVV10 can choose the wrong magnetic order, or give one to a crystal that really has none."], "caution": "The crystal's structure or ground state is in some doubt; see the notes after the results.", "structure": {"cell": {"a": 7.494, "b": 13.078, "c": 8.663, "beta": 106.84}, "sites": [["Cs", "2a", 0, 0, 0], ["Cs", "4g", 0, 0.3335, 0], ["Np", "2d", 0, 0.5, 0.5], ["Pu", "4h", 0, 0.1666, 0.5], ["Se", "4i", 0.227, 0, 0.6887], ["Se", "8j", 0.2306, 0.3331, 0.689]], "relaxed_in": "r²SCAN+rVV10", "starting_structure": "a calculated one from the Alexandria database"}, "values": {"band_gap_eV": 1.78, "gap_type": "indirect", "valence_top_at": "Γ", "conduction_bottom_at": "zone-boundary point k = (0.5, 0.5, −0.5)", "least_direct_gap_eV": 1.91, "least_direct_gap_at": "zone-boundary point k = (0.5, 0.5, −0.5)", "band_gap_with_spin_orbit_eV": null}, "ground_state": {"method": "r²SCAN+rVV10", "program": "dft", "energy_above_hull_meV_per_atom": 4, "band_gap_eV": 0.6, "band_gap_with_spin_orbit_eV": 0.62, "magnetic_order": "ferrimagnetic", "kind_of_order_is_decided_in_this_method": false}, "notes_on_the_results": {"notes": ["Both edges belong to the majority spin.", "The moments change markedly in HSE06: one on Np is 3.78 μB and has turned over, against 3.75 μB in r²SCAN+rVV10.", "HSE06 with spin–orbit coupling isn't set up here for magnets. The change that the coupling makes in r²SCAN+rVV10 would leave a gap of 1.80 eV, but what it does to this partly filled shell there needn't hold in HSE06.", "The remaining notes are on the crystal's structure and ground state.", "The magnetic order is undecided, since the runs disagree on how the lowest states rank."]}, "run_times": {"this_property": ["HSE06 single point with band energies, 2 runs (12 atoms, 3×3×3 k-mesh, bands at 7 k-points, spin-polarised): 36 to 41 min each on 16 vCPUs (Intel Xeon).", "PBEsol+U single point, 2 runs (12 atoms, 8 k-points, spin-polarised): 25 s to 3.7 min each on 4 vCPUs.", "PBEsol+U search for the lowest filling of the orbitals (12 atoms, 8 k-points, spin-polarised, light settings): 19 min on 4 vCPUs (Intel Xeon).", "Together these used 22 vCPU-hours."]}}